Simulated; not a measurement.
{"formula": "CaCu2SiS4", "space_group": "I-42m", "property": "refractive index and optical absorption", "method": {"name": "r²SCAN by independent particles, moved to HSE06's gap, without excitons, local fields, phonons or spin–orbit coupling", "program": "dft", "known_error": "In our tests on 54 crystals with direct gaps over 1.2 eV, it missed the refractive index measured below the gap by 3% on average, while Abbe numbers were about a quarter too high, and absorption near the edge was often only half the measured."}, "notes": ["The onsets share the error of HSE06's gap. In our tests on 80 compounds of Cu or Ag, HSE06 missed the measured gap by 0.35 eV on average, and was usually too narrow.", "The remaining notes are on the crystal's structure and ground state.", "r²SCAN puts Cu's and Ag's filled d levels too high, so such a compound's gap is typically 0.6 to 1.1 eV too narrow, and can close."], "structure": {"cell": {"a": 5.876, "c": 9.074}, "sites": [["Ca", "2a", 0, 0, 0], ["Cu", "4d", 0, 0.5, 0.25], ["Si", "2b", 0, 0, 0.5], ["S", "8i", 0.2064, 0.2064, 0.3614]], "relaxed_in": "r²SCAN", "starting_structure": "a calculated one from the Alexandria database"}, "values": {"refractive_index_at_long_wavelengths": 2.39, "electronic_permittivity": 5.73, "refractive_index_at_589_nm": 2.52, "refractive_index_at_589_nm_by_polarisation": {"across c": 2.55, "along c": 2.46}, "birefringence_at_long_wavelengths": 0.08, "birefringence_at_589_nm": 0.093, "abbe_number": 15, "onset_of_direct_absorption_at_1_per_μm_eV": 3.52, "onset_above_band_gap_eV": 0.48, "onset_of_direct_absorption_at_10_per_μm_eV": 3.9, "direct_absorption_at_589_nm_per_μm": 0, "efficiency_of_an_ideal_solar_cell_0.5_μm_thick_by_direct_absorption_percent": 1.3}, "ground_state": {"method": "r²SCAN", "program": "dft", "energy_above_hull_meV_per_atom": 42, "magnetic_order": "none"}, "notes_on_the_results": {"notes": ["Every transition is moved up by 0.93 eV, which makes the least direct gap 3.23 eV, as in HSE06. The band gap in HSE06 is 3.04 eV, and without phonons nothing is absorbed between the two.", "The transition across r²SCAN's least direct gap, at Γ, is forbidden or nearly so: its Kane energy 2|p|²/m is under 0.01 eV. The first transition at that point whose mean Kane energy is 1 eV or more lies 0.11 eV higher.", "Some polarisation reaches 1 per μm at 3.37 eV, and at 3.56 eV all of them do, a spread of 0.19 eV. By axis, it is first reached at 3.56 eV across c and 3.37 eV along c.", "Up to 10 eV, the mean ε₂, smoothed, has peaks of 8.1 at 4.7 eV, 6.7 at 5.5 eV and 8.2 at 7.8 eV.", "Sunlight (AM1.5G) offers 1.6 mA/cm² above the band gap of 3.04 eV, of which a film 500 nm thick on a mirror, with no reflection at its front, absorbs 0.5 by direct transitions. With only the radiative loss of a perfect absorber with that gap, a film's efficiency would be 1.3%."]}, "run_times": {"this_property": ["HSE06 single point with band energies (8 atoms, 75 k-points, bands at 6 k-points): 27 s on 16 vCPUs (AMD EPYC).", "r²SCAN single point with independent-particle optics, 2 runs (8 atoms, 5×5×5 k-mesh): 9 s (1 k-point for the optics, 19 empty bands) and 69 s (36 empty bands) on 4 vCPUs (AMD EPYC).", "Together these used 12 vCPU-minutes."]}}